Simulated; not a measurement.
{"formula": "YAu2", "space_group": "I4/mmm", "property": "relaxed structure and ground state", "method": {"name": "LDA", "program": "dft", "in_general": "The crystal is relaxed with density functional theory in a plane-wave PAW code, using LDA, the local density approximation, with spin. DFT starts from a learned potential's guess (PET-MAD or PET-OMat) where that lies near the starting structure, and from the starting structure too where the guess goes far. A few collinear magnetic orders are tried wherever a moment survives, and the relaxation keeps the starting symmetry unless such an order lowers it. All this is at 0 K, for perfectly ordered crystals, without zero-point energy, spin–orbit coupling, a Hubbard U or long-range dispersion forces.", "caveats": ["Its PAW files were made for PBE, and in tests two programs' LDA formation energies typically differed by 0.01 eV per atom, and by 0.02 in oxides."]}, "values": {"volume_Å3_per_atom": 19.63, "density_g_per_cm3": 13.62, "formation_energy_eV_per_atom": -0.907, "band_gap_eV": 0.0, "magnetic_order": "none"}, "structure": {"cell": {"a": 3.647, "c": 8.854}, "sites": [["Y", "2a", 0, 0, 0], ["Au", "4e", 0, 0, 0.3335]], "relaxed_in": "LDA", "starting_structure": "a calculated one from the Materials Project", "before_relaxation": {"space_group": "I4/mmm", "cell": {"a": 3.723, "c": 9.031}, "sites": [["Y", "2a", 0, 0, 0], ["Au", "4e", 0, 0, 0.3349]]}}, "notes_on_the_results": {"notes": ["Relaxed YAu₂: space group I4/mmm, 3 atoms in the primitive cell, 19.63 Å³ per atom, 13.62 g/cm³", "Neighbours: Y has 10 Au (2 at 2.95 and 8 at 2.97 Å) and 4 Y at 3.65 Å. Au has 5 Au (1 at 2.95 and 4 at 2.97 Å) and 5 Y (1 at 2.95 and 4 at 2.97 Å).", "Formation energy: −0.907 eV per atom, from hcp Y (space group P6_3/mmc) and fcc Au (space group Fm-3m).", "Magnetism: no moments. No lower state came from starting with parallel spins.", "Band gap (LDA): none, so it is a metal. The density of states at the Fermi level, averaged over about 0.1 eV, is 0.35 per eV per atom."]}, "run_times": {"this_calculation": ["LDA single point, 4 runs (3 atoms): from 3 s to 4 s (both of those: 512 k-points, spin-polarised, light settings) on 4 vCPUs (AMD EPYC), summing to 14 s.", "LDA relaxation, 2 runs (3 atoms): 5 s (600 k-points, 5 steps) and 11 s (3,888 k-points, 4 steps) on 4 vCPUs (AMD EPYC).", "LDA single point with band energies (3 atoms, 864 k-points, bands at 336 k-points): 7 s on 4 vCPUs (AMD EPYC).", "Together these used 2.5 vCPU-minutes."]}}